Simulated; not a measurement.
{"molecule": "MoO2Cl", "what": "The cross section and rate for the ionisation of chlorodioxomolybdenum by electrons, with its polarisability, in the gas", "formula": "ClMoO2", "about": "Each species is calculated as one molecule in vacuum, in its lowest form found. Molecules are chosen to fill series, and some have never been made.", "series": ["The ions of MO2Cl, in the gas", "The ions of MoO2X, in the gas", "The ions of MoOₙCl, in the gas", "The ions of MoO2Clₙ, in the gas"], "method": {"structure": "The lowest form found of the neutral, a doublet, from starts that the learned potential OrbMol-v2 proposed. It was relaxed in ωB97X-D3(BJ), in PySCF.", "cross_section": "The binary-encounter-Bethe (BEB) model of Kim and Rudd (Phys. Rev. A 50, 3954), a formula with no fitted constant, on the binding and kinetic energies of Hartree–Fock orbitals from PySCF 2.15.1. Those are in def2-TZVP. The level with the largest share (80%) of the orbital that ωB97X-D3(BJ)'s ion lacks is moved to ωB97M-V's vertical ionisation energy, as is any that lies above that, and the others keep Hartree–Fock's energies, which are often too deep. The rates depend strongly on those levels, so they're rougher than the peak. It's the total over all the ions that a collision gives, but leaves out excitation followed by autoionisation. Orbitals of like energies are listed together. Atoms beyond Ne have that basis uncontracted, and SBKJC core potentials, after Huo and Kim (Chem. Phys. Lett. 319, 576). Ionisation from those cores is left out.", "on_G₀W₀'s_levels": "The same sum, on ωB97X-D3(BJ)'s orbitals in that basis, with their binding energies from PySCF's G₀W₀ (density-fitted, by analytic continuation), and with no level moved. Each estimates a band of the photoelectron spectrum, without spin–orbit coupling, though beyond about 20 eV a real band often breaks up into satellites. Levels that DFT puts deeper than 40 eV only keep DFT's energies, and are marked so. A level's make-up is Löwdin's, in the free atoms' orbitals. Each spin has levels of its own, which only roughly stand for the ion's multiplets.", "dipole_and_polarisability": "ωB97M-V without its VV10 term, in PySCF, with all electrons in x2c-TZVPPall and diffuse functions. The polarisability is the electronic part alone, from the dipole in small static fields."}, "checks_against_measurements": ["On 1 measured peak cross section of a transition metal's compound, BEB on Hartree–Fock's levels is off by 0.30 Å² (2.0%), but that is too few to judge. BEB on G₀W₀'s levels is off by 9.7%.", "The rates, and the cross sections away from the peak, aren't checked.", "On 23 measured first photoelectron bands of transition metals' compounds (mostly closed shells), G₀W₀ is off by a mean of 0.25 eV (2.6%) and at most 0.7 eV, which passes the limit of 5% that was set beforehand. Their deeper levels aren't checked.", "On 16 measured polarisabilities (of hydrides, halides, three metallocenes and OsO4), ωB97M-V is off by a mean of 0.31 Å³ (3.6%), which passes the limit of 6% that was set beforehand, as do its trends. It had no case like this one, so this counts as unchecked."], "vertical_ionisation_energy_eV": {"ωB97M-V": 9.73, "PBE0-D3(BJ)": 9.68, "r²SCAN-D4": 9.51, "B2GP-PLYP-D3(BJ)": 9.26, "CCSD(T)": 9.5}, "Hartree–Fock_orbitals_[binding_eV,kinetic_eV,electrons]": [[11.1, 45.3, 1, "moved to the ionisation energy"], [12.3, 42.1, 1], [13.1, 26.6, 2], [13.3, 24.0, 1], [13.3, 59.0, 1], [13.4, 34.3, 1], [14.3, 34.1, 1], [14.7, 51.0, 1], [14.8, 35.9, 1], [15.0, 66.8, 1], [16.0, 59.6, 1], [16.3, 52.9, 1], [17.2, 61.4, 3], [17.3, 53.8, 1], [17.8, 60.8, 2], [29.7, 16.2, 2], [33.3, 81.2, 2], [35.9, 85.5, 2], [51.1, 51.7, 1], [53.0, 49.9, 1], [54.1, 49.5, 1], [56.1, 49.6, 3], [84.1, 33.0, 1], [86.9, 32.7, 1], [561.3, 794.6, 4]], "BEB_cross_section_Å²": {"10 eV": 0.0146, "12 eV": 0.131, "15 eV": 0.715, "20 eV": 2.61, "30 eV": 5.53, "50 eV": 8.16, "70 eV": 8.97, "100 eV": 9.06, "200 eV": 7.61, "500 eV": 4.68, "1000 eV": 2.89}, "its_peak": {"eV": 87, "Å²": 9.11}, "BEB_rate_coefficient_for_Maxwellian_electrons_m³_per_s": {"kT = 2 eV": {"value": 1.2e-16, "with_the_methods'_highest_and_lowest_ionisation_energies": [1.2e-16, 1.4e-16]}, "kT = 3 eV": {"value": 1.2e-15, "with_the_methods'_highest_and_lowest_ionisation_energies": [1.2e-15, 1.3e-15]}, "kT = 5 eV": {"value": 9e-15, "with_the_methods'_highest_and_lowest_ionisation_energies": [9e-15, 9.4e-15]}, "kT = 10 eV": {"value": 5.4e-14, "with_the_methods'_highest_and_lowest_ionisation_energies": [5.4e-14, 5.5e-14]}}, "on_G₀W₀'s_levels": {"G₀W₀_levels_[binding_eV,kinetic_eV,electrons,make-up]": [[9.7, 47.4, 1, "51% Mo 4d, 26% O 2p"], [12.0, 62.3, 2, "88% O 2p"], [12.4, 40.7, 1, "61% Cl 3p, 35% O 2p"], [12.5, 34.5, 3, "75% Cl 3p, 23% O 2p"], [12.9, 42.9, 2, "48% O 2p, 44% Cl 3p"], [13.7, 51.1, 2, "48% O 2p, 28% Mo 4d"], [14.2, 42.7, 1, "42% Cl 3p, 35% O 2p"], [14.4, 54.7, 2, "60% O 2p, 36% Mo 4d"], [14.5, 48.8, 1, "37% O 2p, 29% Cl 3p"], [15.0, 59.3, 2, "55% O 2p, 29% Mo 4d"], [15.3, 51.7, 2, "52% O 2p, 34% Mo 4d"], [25.3, 16.6, 2, "91% Cl 3s"], [28.8, 84.3, 4, "81% O 2s"], [48.1, 50.4, 2, "97% Mo 4p", "DFT's"], [49.1, 49.8, 4, "94% Mo 4p", "DFT's"], [75.7, 33.1, 2, "96% Mo 4s", "DFT's"], [524.3, 793.9, 4, "100% O 1s", "DFT's"]], "BEB_cross_section_Å²": {"10 eV": 0.0149, "12 eV": 0.128, "15 eV": 1.08, "20 eV": 3.49, "30 eV": 6.75, "50 eV": 9.64, "70 eV": 10.5, "100 eV": 10.5, "200 eV": 8.74, "500 eV": 5.32, "1000 eV": 3.28}, "its_peak": {"eV": 84, "Å²": 10.6}, "BEB_rate_coefficient_for_Maxwellian_electrons_m³_per_s": {"kT = 2 eV": 1.6e-16, "kT = 3 eV": 1.6e-15, "kT = 5 eV": 1.2e-14, "kT = 10 eV": 6.7e-14}, "agreement": "Its first level, at 9.72 eV, is within 1% of ωB97M-V's vertical ionisation energy. Its peak is 16% above that on Hartree–Fock's levels, and its rate at kT = 3 eV is 36% above theirs."}, "in_ωB97M-V": {"dipole_moment_D": 1.96, "mean_polarisability_Å³": 8.57}, "atoms_in_ωB97X-D3(BJ)_Å": "Mo 0.000 0.000 0.000; O 1.062 -0.877 -0.943; O 0.302 1.639 -0.097; Cl -0.678 -0.868 1.973", "run_times": ["ωB97X-D3(BJ) relaxations of a neutral species, with its vibrations, and its single points in four functionals and with spin–orbit coupling, and its ions at that structure, its Hartree–Fock orbitals and its dipole in small fields, in PySCF (4 atoms): 1,037 s on 4 vCPUs (AMD EPYC).", "ωB97X-D3(BJ) single points of a neutral and its cation, with the neutral's Hartree–Fock orbitals and G0W0 levels, in PySCF (4 atoms): 83 s on 4 vCPUs (Intel Xeon)."]}